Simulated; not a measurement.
{"formula": "Ti2VZn2", "space_group": "C2/m", "property": "orbital make-up of the electronic states", "method": {"name": "r²SCAN, with Löwdin's projections of the states", "program": "our DFT code", "known_error": "In our tests on 61 crystals, our DFT code and VASP agreed within 0.05 eV on a centre and 1 point on a share nine times in ten, but another choice of orbitals often changes a share by 10 to 60% of itself, and typically moves a centre by 0.1 eV, or by 0.3 for an early metal's d and 0.7 for a metal's p."}, "notes": ["Our DFT code projects the states on free atoms' orbitals, made orthogonal by Löwdin's method, and our own script averages over energy, so counts and shares are approximate.", "A shell's centre is the mean energy of the middle 80% of its filled states, over all its element's atoms, and its marks are the means around their 10% and 90% points. Its count includes its share of the bonds, so a formally empty shell has one too.", "In our tests against measurement (in arXiv:1505.05245 and arXiv:2007.11150), r²SCAN put the d states of Zn and Cd 1.6 to 3.2 eV too high.", "Energies are from the Fermi level, and states are counted down to −17 eV. A shell may have gaps between its marks, so its centre is a mean and needn't be a level. Weight in a distant band can pull a mark far out, and the centre too.", "Densities of states are of both spins, and are converged to about 5%, except beside narrow peaks and in dips. Those at the Fermi level are averaged over about 0.1 eV, so beside a steep edge they take in its tail.", "The rest of the states lies in shells that aren't named, such as most elements' outer s, or in no orbital, as between the atoms. Most metals' empty p shells aren't projected on, so their neighbours' counts and shares take in part of that weight.", "The remaining notes are on the crystal's structure and ground state.", "r²SCAN can give a metal moments that are too large, or that the real one lacks, and can choose the wrong order."], "values": {"filled_shells": {"Ti 3d": {"electrons_per_atom": 3.1, "centre_eV": -1.33, "lower_mark_eV": -3.5, "upper_mark_eV": -0.3}, "V 3d": {"electrons_per_atom": 4.0, "centre_eV": -1.43, "lower_mark_eV": -2.7, "upper_mark_eV": -0.4}, "Zn 3d": {"electrons_per_atom": 9.9, "centre_eV": -7.3, "lower_mark_eV": -7.7, "upper_mark_eV": -6.9}}, "states_at_the_fermi_level_per_eV_per_atom": 0.69, "mean_states_per_eV_per_atom_in_ranges_from_the_fermi_level": {"−1.5 to 0 eV": 1.0, "−0.3 to 0 eV": 0.82, "0 to 0.3 eV": 0.57, "0 to 1.5 eV": 0.77}, "shares_at_the_fermi_level_percent": {"Ti 3d": 55, "V 3d": 22, "Zn 3d": 1, "the rest": 23}, "states_at_the_fermi_level_per_eV_per_atom_of_its_element": {"Ti 3d": 0.94, "V 3d": 0.76, "Zn 3d": 0.015}}, "structure": {"cell": {"a": 12.762, "b": 4.382, "c": 2.766, "beta": 101.56}, "sites": [["Ti", "4i", 0.4, 0, 0.1878], ["V", "2a", 0, 0, 0], ["Zn", "4i", 0.1968, 0, 0.4879]], "relaxed_in": "r²SCAN", "starting_structure": "a calculated one from the Alexandria database"}, "ground_state": {"method": "r²SCAN", "program": "our DFT code", "energy_above_hull_meV_per_atom": 70, "magnetic_order": "antiferromagnetic"}, "notes_on_the_results": {"notes": ["Within 1.5 eV of the Fermi level the density of states, per eV and atom and averaged over about 0.1 eV, is highest (1.21) at −0.80 eV. It stays above half of that from −2.38 to +0.13 eV, which reaches beyond those 1.5 eV. Within 1.5 eV of the Fermi level it is lowest (0.46) at +0.30 eV."]}, "run_times": {"this_property": ["Our DFT code, r²SCAN single point with density of states (10 atoms, 384 k-points, 2,310-point k-mesh for the density of states, spin-polarised): 96 s on 16 vCPUs (AMD EPYC)."]}}